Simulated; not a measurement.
{"formula": "Mn3Rh3Pt2", "space_group": "Cmmm", "property": "orbital make-up of the electronic states", "method": {"name": "r²SCAN, with Löwdin's projections of the states", "program": "our DFT code", "known_error": "In our tests on 61 crystals, our DFT code and VASP agreed within 0.05 eV on a centre and 1 point on a share nine times in ten, but another choice of orbitals often changes a share by 10 to 60% of itself, and typically moves a centre by 0.1 eV, or by 0.3 for an early metal's d and 0.7 for a metal's p."}, "notes": ["Our DFT code projects the states on free atoms' orbitals, made orthogonal by Löwdin's method, and our own script averages over energy, so counts and shares are approximate.", "A shell's centre is the mean energy of the middle 80% of its filled states, over all its element's atoms, and its marks are the means around their 10% and 90% points. Its count includes its share of the bonds, so a formally empty shell has one too.", "Energies are from the Fermi level, and states are counted down to −12 eV. A shell may have gaps between its marks, so its centre is a mean and needn't be a level. Weight in a distant band can pull a mark far out, and the centre too.", "Densities of states are of both spins, and are converged to about 5%, except beside narrow peaks and in dips. Those at the Fermi level are averaged over about 0.1 eV, so beside a steep edge they take in its tail.", "The rest of the states lies in shells that aren't named, such as most elements' outer s, or in no orbital, as between the atoms. Most metals' empty p shells aren't projected on, so their neighbours' counts and shares take in part of that weight.", "These states are calculated without spin–orbit coupling, which would split Pt 5d.", "The remaining notes are on the crystal's structure and ground state.", "A non-collinear magnetic order, of which none was calculated, may be lower.", "r²SCAN can give a metal moments that are too large, or that the real one lacks, and can choose the wrong order.", "r²SCAN's large moments on Mn made several metals' volumes over 5% too large in our tests."], "values": {"filled_shells": {"Mn 3d": {"electrons_per_atom": 5.5, "centre_eV": -2.99, "lower_mark_eV": -5.0, "upper_mark_eV": -1.0}, "Rh 4d": {"electrons_per_atom": 8.4, "centre_eV": -2.55, "lower_mark_eV": -5.2, "upper_mark_eV": -0.6}, "Pt 5d": {"electrons_per_atom": 9.0, "centre_eV": -3.72, "lower_mark_eV": -5.5, "upper_mark_eV": -1.2}}, "states_at_the_fermi_level_per_eV_per_atom": 0.71, "mean_states_per_eV_per_atom_in_ranges_from_the_fermi_level": {"−1.5 to 0 eV": 1.19, "−0.3 to 0 eV": 0.8, "0 to 0.3 eV": 0.7, "0 to 1.5 eV": 0.52}, "shares_at_the_fermi_level_percent": {"Rh 4d": 51, "Mn 3d": 17, "Pt 5d": 15, "the rest": 17}, "states_at_the_fermi_level_per_eV_per_atom_of_its_element": {"Mn 3d": 0.33, "Rh 4d": 0.95, "Pt 5d": 0.44}}, "structure": {"cell": {"a": 7.474, "b": 7.811, "c": 3.89}, "sites": [["Mn", "2a", 0, 0, 0], ["Mn", "4j", 0, 0.2584, 0.5], ["Rh", "2b", 0.5, 0, 0], ["Rh", "4h", 0.2432, 0, 0.5], ["Pt", "4e", 0.25, 0.25, 0]], "relaxed_in": "r²SCAN", "starting_structure": "a calculated one from the Open Quantum Materials Database"}, "ground_state": {"method": "r²SCAN", "program": "our DFT code", "energy_above_hull_meV_per_atom": 49, "magnetic_order": "antiferromagnetic"}, "notes_on_the_results": {"notes": ["Within 1.5 eV of the Fermi level the density of states, per eV and atom and averaged over about 0.1 eV, is highest (1.50) at −0.95 eV. Within 1.5 eV of the Fermi level it is lowest (0.32) at the upper end of that range."]}, "run_times": {"this_property": ["Our DFT code, r²SCAN single point with density of states (16 atoms, 252 k-points, 1,224-point k-mesh for the density of states, spin-polarised): 58 s on 16 vCPUs (AMD EPYC)."]}}